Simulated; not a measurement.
{"formula": "Ag3P11", "space_group": "Cm", "property": "point defect", "of": {"defect": "Ge on P's site", "site": ["P", "4b", 0.3333, 0.2775, 0.2676]}, "method": {"name": "r²SCAN supercell at one k-point, searched from several starting structures in PBEsol, corrected for its size, and set against HSE06's band edges", "program": "VASP 6.6.1, with our DFT code for the band edges and the permittivity, and pydefect 0.10.1 for the correction", "known_error": "Twenty-four acceptors' levels were 0.26 eV from measured ones on average, and mostly too deep; formation energies were 0.5 eV off for Schottky and Frenkel pairs, nearly all in halides, and a like calculation of neutral oxygen vacancies was 0.8 eV off."}, "notes": ["Only the nearest neighbours are listed, so longer bonds may be left out."], "caution": "Some of these results are doubtful; see the notes after them.", "values": {"host_band_gap_eV": 1.45, "stable_charges": [0, -1], "transition_levels": [{"charges": "0/-1", "above_valence_band_eV": 0.04, "below_conduction_band_eV": 1.4, "kind": "shallow acceptor"}], "formation_energy_with_fermi_level_at_valence_band_top_eV": {"0": 1.06, "-1": 1.1}, "formation_energy_with_fermi_level_in_mid_gap_eV": 0.38, "growth_for_these_energies": {"favours_the_defect": "most", "chemical_potentials_from_elements_at_0_K_eV": {"Ge": -0.04, "P": -0.06}, "in_equilibrium_with": ["solid Ag₃Ge₅P₆ from the Materials Project"]}}, "structure": {"cell": {"a": 13.049, "b": 7.587, "c": 6.637, "beta": 118.92}, "sites": [["Ag", "2a", 0, 0, 0], ["Ag", "2a", 0.2921, 0, 0.0269], ["Ag", "2a", 0.589, 0, 0.7982], ["P", "2a", 0.0832, 0, 0.7245], ["P", "2a", 0.4917, 0, 0.0485], ["P", "2a", 0.8104, 0, 0.0399], ["P", "4b", 0.0209, 0.2443, 0.5272], ["P", "4b", 0.0802, 0.2713, 0.2622], ["P", "4b", 0.2627, 0.3507, 0.498], ["P", "4b", 0.3333, 0.2775, 0.2676]], "relaxed_in": "r²SCAN", "starting_structure": "a measured one from the Crystallography Open Database"}, "ground_state": {"method": "r²SCAN", "program": "our DFT code", "energy_above_hull_meV_per_atom": 0, "magnetic_order": "none"}, "notes_on_the_results": {"notes": ["Charges from +1 to −1 were calculated, in a supercell of 56 atoms whose images lie 10.1 Å apart. There, at one mean-value k-point, away from Γ, VASP relaxed ten defect structures with PBEsol, and then, with r²SCAN, the best at each charge that the defect held. A relaxation stops, often at its first step in the second functional, once it is predicted to gain under 4 meV more in the first or 8 meV in the second, and that gain is counted. One that runs out of steps may have up to 50 meV left. The size correction (after Kumagai and Oba) uses a static permittivity of 10.5 to 11.4 by axis. Of three sites it is on the one that is lowest at a charge of −1, by 0.10 and 0.19 eV in PBEsol. Its other charges were started only there, and on another site its levels may differ. Of the seven sites that P has, only three were calculated.", "Aligned by the mean electrostatic potential, HSE06's valence-band top lies 0.31 eV below r²SCAN's, and its conduction-band bottom 0.16 eV above r²SCAN's, whose gap is 0.98 eV with the supercell's settings. Unless it is said below, a deep level stays put while those edges move, so its depth changes by that edge's shift.", "The level (0/−1) is shallow: no deeper state of its hole was found by a search that began in PBEsol, and a hydrogen-like model with a calculated band mass of 0.38 free-electron masses binds it by roughly 0.042 eV.", "At a charge of −1, it has 3 P at 2.33 to 2.36 Å and 1 Ag at 2.54 Å, where P had 3 P at 2.19 to 2.22 Å and 1 Ag at 2.54 Å.", "With the Fermi level at the valence-band top, the formation energy is 1.69 eV at a charge of +1. By these runs that charge is never stable, and in a larger cell the defect may not keep it.", "With the Fermi level less than 0.34 eV below the conduction-band bottom its energy is below zero, so it would form until it had pushed the Fermi level back.", "The remaining notes are on the crystal's structure and ground state.", "At its size, the gap in r²SCAN is typically 20 to 40% too narrow, by our tests, and can be under half the real one."]}, "run_times": {"this_property": ["Our DFT code, r²SCAN single point (14 atoms, 30 k-points): 5 s on 4 vCPUs (AMD EPYC).", "Our DFT code, HSE06 single point with band energies (14 atoms, 48 k-points, bands at 2 k-points): 5.2 min on 16 vCPUs (Intel Xeon).", "Our DFT code, r²SCAN single point with band energies (14 atoms, 75 k-points, bands at 4 k-points): 10 s on 4 vCPUs (AMD EPYC).", "Our DFT code, r²SCAN DFPT Γ-point phonons, permittivity and Born charges with their ground state (14 atoms, 75 k-points, further k-points of its own for the field's response): 99 s on 16 vCPUs (AMD EPYC).", "pydefect, finite-size charge corrections, 10 runs: 2 to 3 s each on 4 vCPUs (AMD EPYC), summing to 25 s.", "Its runs, timed or not, include those on the perfect crystal, and any on an element, but not those behind its hull of competing phases."]}}